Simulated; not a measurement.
{"formula": "Fe3(PO4)2(OH)2", "space_group": "P2_1/c", "property": "phonon spectrum", "method": {"name": "harmonic phonons by finite displacements in r²SCAN+U", "program": "The DFT code for the forces and phonopy 4.13 for the interpolation, with our own scripts for the force constants and sums", "known_error": "In our tests of r²SCAN on magnetic insulators, mostly with a U, the highest optical frequency at Γ, without any longitudinal shift, was typically 1% from the measured one and at worst 35% (17 crystals), and the entropy, which lacks the spins' part, up to 22% too low (4)."}, "notes": ["The force constants are from frozen waves at 8 distinct wavevectors, on a superlattice that is at least 14 Å across.", "The LO–TO splitting is from Born charges and ε∞ found by perturbation theory with PBEsol+U, on the crystal as relaxed in PBEsol+U, with a U of 3.5 eV on Fe, so the longitudinal modes and the highest frequency are less sure than the rest.", "The optical frequencies at Γ are without the shift of the longitudinal modes.", "The sums over the modes are given whether or not the crystal survives to each temperature, and leave out anharmonicity, thermal expansion and the spins' part.", "An instability between the calculated wavevectors could be missed, as could a weak one to a uniform strain.", "The Debye temperature is that of a Debye spectrum with the same mean frequency, and can lie far from the usual one, which rests on the sound waves.", "The dispersion's lines are in the reciprocal axes of the conventional cell, and run from Γ up to the wave that doubles the primitive cell. A point with * is interpolated, which is least sure for the lowest branches, and can make a real mode imaginary. At ζ = 0 the longitudinal modes have their shift for that direction. Only the lowest and the highest modes are listed, and … stands for the rest.", "Wavevectors q are in the reciprocal axes of the conventional cell.", "The remaining notes are on the crystal's structure and ground state.", "In our tests on oxides, the gap in r²SCAN with a U missed measured ones by 0.5 eV on average, and was about as often too wide as too narrow.", "r²SCAN+U can choose the wrong magnetic order, or give one to a crystal that really has none."], "values": {"has_imaginary_modes": false, "highest_frequency_cm-1": 3496, "optical_frequencies_at_gamma_cm-1": [66, 90, 102, 108, 119, 124, 134, 137, 140, 147, 165, 169, 177, 181, 183, 190, 194, 194, 201, 212, 213, 220, 224, 230, 240, 247, 248, 264, 265, 273, 279, 288, 293, 298, 304, 306, 315, 321, 330, 339, 347, 351, 352, 356, 373, 380, 381, 385, 393, 397, 433, 438, 461, 462, 468, 473, 488, 503, 504, 536, 551, 562, 566, 588, 589, 594, 594, 595, 600, 604, 605, 784, 786, 799, 821, 962, 971, 981, 987, 1001, 1001, 1011, 1024, 1025, 1036, 1040, 1040, 1065, 1072, 1077, 1081, 1100, 1114, 1121, 1138, 3463, 3464, 3464, 3471], "highest_longitudinal_frequency_at_gamma_cm-1": 3496, "frequencies_at_zone_boundary_cm-1": {"q = (1/2, 1/2, 1/2)": [54, 54, 75, 75, 109, 109, 118, 118, 124, 124, 145, 145, 155, 155, 162, 162, 176, 176, 191, 191, 204, 204, 210, 210, 236, 236, 237, 237, 241, 241, 266, 266, 280, 280, 283, 283, 318, 318, 327, 327, 328, 328, 337, 337, 344, 344, 360, 360, 372, 372, 389, 389, 403, 403, 466, 466, 472, 472, 483, 483, 490, 490, 540, 540, 570, 570, 581, 581, 590, 590, 614, 614, 616, 616, 788, 788, 811, 811, 979, 979, 986, 986, 1004, 1004, 1006, 1006, 1031, 1031, 1042, 1042, 1073, 1073, 1097, 1097, 1100, 1100, 1159, 1159, 3464, 3464, 3470, 3470], "q = (1/2, 0, 0)": [72, 89, 93, 111, 114, 122, 124, 132, 132, 139, 140, 144, 150, 156, 159, 162, 167, 167, 174, 180, 183, 194, 200, 208, 220, 230, 232, 243, 250, 255, 259, 261, 285, 287, 296, 300, 304, 305, 315, 321, 322, 330, 340, 343, 344, 346, 355, 359, 373, 374, 375, 395, 422, 423, 453, 459, 472, 475, 480, 481, 490, 496, 544, 555, 556, 561, 591, 592, 597, 601, 602, 602, 611, 614, 789, 793, 793, 835, 960, 972, 973, 997, 1001, 1008, 1012, 1025, 1032, 1038, 1038, 1044, 1064, 1077, 1077, 1094, 1106, 1118, 1137, 1175, 3463, 3463, 3464, 3487], "q = (0, 0, 1/2)": [72, 72, 87, 87, 107, 107, 119, 119, 124, 124, 146, 146, 152, 152, 169, 169, 179, 179, 188, 188, 199, 199, 206, 206, 215, 215, 232, 232, 251, 251, 264, 264, 272, 272, 297, 297, 315, 315, 320, 320, 326, 326, 342, 342, 351, 351, 362, 362, 382, 382, 395, 395, 407, 407, 459, 459, 478, 478, 490, 490, 507, 507, 551, 551, 559, 559, 582, 582, 587, 587, 603, 603, 610, 610, 790, 790, 805, 805, 967, 967, 984, 984, 1006, 1006, 1029, 1029, 1037, 1037, 1040, 1040, 1070, 1070, 1088, 1088, 1110, 1110, 1147, 1147, 3463, 3463, 3468, 3468], "q = (1/2, 1/2, 0)": [76, 76, 79, 79, 91, 91, 110, 110, 122, 122, 132, 132, 143, 143, 172, 172, 181, 181, 196, 196, 202, 202, 209, 209, 229, 229, 232, 232, 254, 254, 262, 262, 278, 278, 294, 294, 302, 302, 326, 326, 328, 328, 336, 336, 352, 352, 359, 359, 372, 372, 386, 386, 423, 423, 462, 462, 470, 470, 475, 475, 495, 495, 540, 540, 567, 567, 574, 574, 597, 597, 607, 607, 622, 622, 791, 791, 811, 811, 974, 974, 982, 982, 1005, 1005, 1015, 1015, 1029, 1029, 1043, 1043, 1060, 1060, 1090, 1090, 1110, 1110, 1169, 1169, 3463, 3463, 3474, 3474], "q = (0, 1/2, 0)": [79, 79, 83, 83, 108, 108, 117, 117, 134, 134, 143, 143, 155, 155, 166, 166, 173, 173, 187, 187, 191, 191, 204, 204, 221, 221, 232, 232, 247, 247, 269, 269, 288, 288, 290, 290, 293, 293, 309, 309, 339, 339, 348, 348, 358, 358, 363, 363, 382, 382, 385, 385, 426, 426, 449, 449, 473, 473, 483, 483, 498, 498, 540, 540, 564, 564, 584, 584, 595, 595, 605, 605, 609, 609, 785, 785, 814, 814, 971, 971, 987, 987, 1006, 1006, 1011, 1011, 1025, 1025, 1067, 1067, 1068, 1068, 1090, 1090, 1120, 1120, 1131, 1131, 3463, 3463, 3471, 3471], "q = (1/2, 0, 1/2)": [84, 84, 98, 98, 115, 115, 128, 128, 141, 141, 147, 147, 150, 150, 165, 165, 177, 177, 187, 187, 201, 201, 210, 210, 211, 211, 228, 228, 232, 232, 265, 265, 282, 282, 298, 298, 304, 304, 322, 322, 326, 326, 342, 342, 357, 357, 361, 361, 372, 372, 386, 386, 414, 414, 464, 464, 468, 468, 486, 486, 494, 494, 544, 544, 564, 564, 588, 588, 598, 598, 600, 600, 616, 616, 786, 786, 812, 812, 968, 968, 989, 989, 1005, 1005, 1022, 1022, 1030, 1030, 1053, 1053, 1078, 1078, 1085, 1085, 1118, 1118, 1132, 1132, 3463, 3463, 3473, 3473], "q = (0, 1/2, 1/2)": [93, 93, 104, 104, 116, 116, 126, 126, 137, 137, 149, 149, 155, 155, 158, 158, 173, 173, 179, 179, 197, 197, 204, 204, 219, 219, 225, 225, 253, 253, 265, 265, 278, 278, 284, 284, 303, 303, 327, 327, 335, 335, 338, 338, 348, 348, 363, 363, 377, 377, 392, 392, 407, 407, 467, 467, 474, 474, 492, 492, 493, 493, 552, 552, 557, 557, 588, 588, 593, 593, 596, 596, 610, 610, 792, 792, 805, 805, 974, 974, 982, 982, 1008, 1008, 1011, 1011, 1032, 1032, 1055, 1055, 1072, 1072, 1087, 1087, 1120, 1120, 1136, 1136, 3464, 3464, 3468, 3468]}, "dispersion_cm-1": {"(ζ, 0, 0)": {"ζ = 0": [0, 0, 0, 66, 90, 102, 108, 119, 124, 134, 137, 142, 147, 165, 170, 177, 181, "…", 1168, 3463, 3464, 3464, 3496], "ζ = 1/4*": [46, 56, 79, 95, 106, 112, 115, 125, 130, 130, 140, 147, 149, 155, 169, "…", 1171, 3463, 3463, 3465, 3492], "ζ = 1/2": [72, 89, 93, 111, 114, 122, 124, 132, 133, 139, 140, 144, 151, 156, 159, "…", 1175, 3463, 3463, 3464, 3487]}, "(0, ζ, 0)": {"ζ = 0": [0, 0, 0, 66, 90, 102, 108, 119, 124, 134, 137, 140, 147, 165, 169, 177, 182, "…", 1138, 3463, 3464, 3471, 3474], "ζ = 1/4*": [42, 46, 71, 87, 98, 104, 112, 116, 123, 130, 131, 148, 159, 159, 163, "…", 1135, 3463, 3463, 3471, 3473], "ζ = 1/2": [79, 79, 83, 83, 108, 108, 117, 117, 134, 134, 143, 143, 155, 155, 166, 166, 173, 173, 187, 187, 191, 191, 204, 204, 221, 221, 232, 232, 247, 247, "…", 1090, 1090, 1120, 1120, 1131, 1131, 3463, 3463, 3471, 3471]}, "(0, 0, ζ)": {"ζ = 0": [0, 0, 0, 66, 90, 102, 108, 119, 124, 134, 137, 140, 147, 165, 170, 177, 181, "…", 1145, 3463, 3464, 3464, 3473], "ζ = 1/4*": [46, 52, 73, 77, 97, 107, 107, 119, 130, 130, 131, 139, 149, 159, 170, "…", 1147, 3463, 3464, 3465, 3471], "ζ = 1/2": [72, 72, 87, 87, 107, 107, 119, 119, 124, 124, 146, 146, 152, 152, 169, 169, 179, 179, 188, 188, 199, 199, 206, 206, 215, 215, 232, 232, 251, 251, "…", 1088, 1088, 1110, 1110, 1147, 1147, 3463, 3463, 3468, 3468]}}, "density_of_states": {"bin_width_cm-1": 200, "percent_of_modes": [21, 30, 18, 6, 6, 16, 0, 0, 0, 0, 0, 0, 0, 0, 0, 0, 0, 4]}, "mean_frequency_cm-1": 606, "mean_frequency_by_element_cm-1": {"Fe": 232, "H": 1693, "P": 642, "O": 493}, "debye_temperature_of_the_mean_frequency_K": 1162, "widest_gap_cm-1": 2286, "branch_groups": [{"branches": 62, "range_cm-1": [0, 509], "kinetic_energy_percent": {"O": 64, "Fe": 28}}, {"branches": 12, "range_cm-1": [534, 622], "kinetic_energy_percent": {"O": 66, "P": 28}}, {"branches": 4, "range_cm-1": [784, 839], "kinetic_energy_percent": {"H": 84, "O": 15}}, {"branches": 20, "range_cm-1": [960, 1177], "kinetic_energy_percent": {"O": 57, "P": 23, "H": 19}}, {"branches": 4, "range_cm-1": [3463, 3496], "kinetic_energy_percent": {"H": 94}}], "zero_point_energy_meV_per_atom": 112.7, "vibrational_free_energy_meV_per_atom": {"50 K": 113, "100 K": 112, "200 K": 105, "298 K": 92, "600 K": 23, "1000 K": -118}, "vibrational_entropy_J_per_K_mol_atoms": {"50 K": 0.8, "100 K": 3.4, "200 K": 9.6, "298 K": 15.2, "600 K": 28.0, "1000 K": 39.2}, "isochoric_heat_capacity_J_per_K_mol_atoms": {"50 K": 2.0, "100 K": 6.0, "200 K": 12.0, "298 K": 15.7, "600 K": 20.8, "1000 K": 22.8}, "isochoric_specific_heat_at_298_K_J_per_g_K": 0.68, "mean_on_site_force_constant_N_per_m": {"Fe": 229, "H": 258, "P": 984, "O": 352}, "rms_displacement_along_one_axis_at_298_K_Å": {"Fe": 0.076, "H": 0.15, "P": 0.067, "O": 0.096}, "rms_displacement_along_one_axis_at_0_K_Å": {"Fe": 0.041, "H": 0.13, "P": 0.039, "O": 0.059}, "rms_displacement_by_axis_at_298_K_Å": {"Fe": {"a": 0.073, "b": 0.076, "c": 0.076}, "H": {"a": 0.147, "b": 0.162, "c": 0.145}, "P": {"a": 0.062, "b": 0.066, "c": 0.071}, "O": {"a": 0.087, "b": 0.095, "c": 0.099}}}, "structure": {"cell": {"a": 7.226, "b": 7.6, "c": 7.52, "beta": 119.88}, "sites": [["Fe", "2a", 0, 0, 0], ["Fe", "4e", 0.2675, 0.2312, 0.4907], ["H", "4e", 0.3943, 0.0633, 0.2966], ["P", "4e", 0.2467, 0.6091, 0.2417], ["O", "4e", 0.0518, 0.7258, 0.1053], ["O", "4e", 0.1804, 0.0185, 0.8606], ["O", "4e", 0.2641, 0.1348, 0.2377], ["O", "4e", 0.3179, 0.5008, 0.1145], ["O", "4e", 0.4301, 0.7264, 0.3885]], "relaxed_in": "r²SCAN+U (U = 2.5 eV on Fe)", "starting_structure": "a measured one from the Crystallography Open Database"}, "ground_state": {"method": "r²SCAN+U", "program": "dft", "energy_above_hull_meV_per_atom": 0, "magnetic_order": "antiferromagnetic"}, "notes_on_the_results": {"notes": ["The zone's boundary is listed only where a wave doubles the cell. The softest mode there has 73% of its kinetic energy on O and 20% on Fe. O moves furthest.", "The forces are those of its calculated antiferromagnetic order at 0 K."]}, "run_times": {"this_property": ["r²SCAN+U single point, 240 runs (spin-polarised): from 31 s (34 atoms, 64 k-points) to 6.4 min (68 atoms, 32 k-points) on 16 vCPUs, summing to 10 h.", "PBEsol+U single point, 3 runs (34 atoms, spin-polarised): from 10 s to 38 s (both of those: 36 k-points) on 16 vCPUs, summing to 79 s.", "PBEsol+U search for the lowest filling of the orbitals (34 atoms, 8 k-points, spin-polarised, light settings): 75 s on 4 vCPUs (Intel Xeon).", "PBEsol+U relaxation (34 atoms, 36 k-points, spin-polarised, 8 steps): 24 s on 16 vCPUs (AMD EPYC).", "PBEsol+U single point with band energies, 2 runs (34 atoms, 120 k-points, spin-polarised): 31 s (bands at 108 k-points) and 1.8 min (bands at 104 k-points) on 16 vCPUs.", "PBEsol+U DFPT permittivity and Born charges with their ground state (34 atoms, 60 k-points, further k-points of its own for the field's response, spin-polarised): 5.3 min on 16 vCPUs (AMD EPYC).", "phonopy, phonon spectrum and thermal properties from given force constants (34 atoms): 13 s on 4 vCPUs (AMD EPYC).", "phonopy, phonon density of states from given force constants (34 atoms): 6 s on 4 vCPUs (AMD EPYC).", "phonopy, phonon dispersion from given force constants (34 atoms): 2 s on 4 vCPUs (AMD EPYC).", "Together these used 170 vCPU-hours."]}}